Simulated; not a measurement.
{"formula": "Cr2MnFeAl2", "space_group": "P4mm", "property": "magnetic ordering temperature, exchange couplings and magnons", "method": {"name": "r²SCAN linear response, with a classical Monte Carlo", "program": "The DFT code and UppASD 6.0.2"}, "notes": ["The spins are turned slightly, with all the electrons free to relax, and the energy is mapped on E = −Σ J e·e over pairs of unit vectors, so a positive J favours parallel spins.", "The model leaves out anisotropy, which can hold a collinear order against a small gain.", "The Curie–Weiss temperature is much rougher than an ordering temperature, and can have the wrong sign where couplings compete.", "A coupling's neighbours are the number of such pairs that an atom of its first site has, on average.", "An element's sites are numbered as they come in the structure.", "The remaining notes are on the crystal's structure and ground state.", "r²SCAN puts the magnetic metals Cr, Fe and Co too low in energy beside many of their compounds, so one that has been made can seem unstable, most of all where that element is among its competing phases.", "r²SCAN can give a metal moments that are too large, or that the real one lacks, and can choose the wrong order.", "r²SCAN's large moments on Cr made several metals' volumes over 5% too large in our tests."], "caution": "Some of these results are doubtful; see the notes after them.", "values": {"neel_temperature_K": null, "mean_field_temperature_K": null, "curie_weiss_temperature_K": -1340, "model_keeps_the_order": false, "magnon_bandwidth_meV": null, "mean_spins_with_what_they_induce_μB": {"Cr1": 2.73, "Cr2": 3.45, "Mn": 3.51, "Fe": 1.96}, "chief_couplings": [{"pair": "Cr1–Fe", "distance_Å": 2.53, "neighbours": 4, "spins": "half opposed", "J_meV": -75.3}, {"pair": "Cr2–Mn", "distance_Å": 2.68, "neighbours": 2, "spins": "opposed", "J_meV": -138.5}, {"pair": "Cr2–Mn", "distance_Å": 2.68, "neighbours": 2, "spins": "parallel", "J_meV": 8.2}, {"pair": "Cr1–Cr1", "distance_Å": 2.96, "neighbours": 4, "spins": "opposed", "J_meV": -57.7}, {"pair": "Cr2–Cr2", "distance_Å": 2.96, "neighbours": 4, "spins": "opposed", "J_meV": -82.5}, {"pair": "Mn–Mn", "distance_Å": 2.96, "neighbours": 4, "spins": "opposed", "J_meV": 53.2}, {"pair": "Mn–Mn", "distance_Å": 4.19, "neighbours": 2, "spins": "parallel", "J_meV": 64.6}, {"pair": "Mn–Mn", "distance_Å": 4.19, "neighbours": 2, "spins": "parallel", "J_meV": 37.2}, {"pair": "Fe–Fe", "distance_Å": 2.96, "neighbours": 4, "spins": "opposed", "J_meV": -22.0}, {"pair": "Mn–Fe", "distance_Å": 3.07, "neighbours": 1, "spins": "parallel", "J_meV": 70.5}, {"pair": "Cr1–Cr2", "distance_Å": 3.2, "neighbours": 1, "spins": "opposed", "J_meV": -51.5}, {"pair": "Cr1–Cr2", "distance_Å": 4.36, "neighbours": 4, "spins": "parallel", "J_meV": 26.8}]}, "structure": {"cell": {"a": 2.963, "c": 9.344}, "sites": [["Cr", "1a", 0, 0, 0], ["Cr", "1a", 0, 0, 0.3427], ["Mn", "1b", 0.5, 0.5, 0.5209], ["Fe", "1b", 0.5, 0.5, 0.8491], ["Al", "1a", 0, 0, 0.6993], ["Al", "1b", 0.5, 0.5, 0.1687]], "relaxed_in": "r²SCAN", "starting_structure": "a calculated one, made by putting other elements into a structure from the Materials Project or the Crystallography Open Database and relaxing it with the learned potential PET-OMat"}, "ground_state": {"method": "r²SCAN", "program": "dft", "energy_above_hull_meV_per_atom": 133, "magnetic_order": "antiferromagnetic"}, "notes_on_the_results": {"notes": ["In this calculation it is a metal.", "All of one atom's couplings add up to: Cr1 +372, Cr2 +787, Mn +227, Fe +147 meV. In such a sum each counts as positive where it favours this order. The model fades them out between 12 and 24 Å, and each sum is of the faded ones, though the chief couplings are given whole. Pairs that the crystal's symmetry relates have different couplings in this order, which no Heisenberg model on a rigid lattice would give. One cause may be that the order strains the cell, so that the pairs' lengths differ from those listed by up to 0.04 Å. The couplings are therefore averaged, and then add up to: Cr1 +423, Cr2 +596, Mn +75.0, Fe +159 meV. In the model, parallel spins lie 360 meV per spin above this order, with the structure held.", "Cooled in UppASD, the model ends in a spiral or canted state, 91 meV per spin below this order. That gain is 36.9% of the cooled state's energy. In that state the Cr1–Fe pairs at 2.53 Å that are parallel in this order have a mean cosine of −0.58, and the Mn–Mn pairs at 2.96 Å that are opposed in this order have a mean cosine of +1.00. That is for the averaged couplings. With those that were calculated, a small turn lowers this order's energy markedly, so a canted state or another order may lie lower.", "In a classical Monte Carlo (UppASD) the cooled state orders at 1410 K, against 2560 K in mean field. Since that state isn't the collinear order that was calculated, neither of its temperatures is given as a value. Couplings from small turns may not hold so far from the calculated order, so they suggest only that turning some spins would lower it.", "The response is on a k-mesh of 576 points, with a smearing of 0.1 eV.", "A metal's distant couplings converge slowly. In our test on 142 metals of up to 16 atoms, by the force theorem, a k-mesh 1.5 times as fine, with the couplings faded out by 36 Å, changed the mean-field temperature by a median 1%. It changed those stiffnesses and magnon speeds that we would give as values by a median 3%, and one in ten by over 14%, and it reversed the order's stability against small turns in 9 of the metals.", "The remaining notes are on the crystal's structure and ground state.", "In its magnetic order, a distortion strains the crystal by up to 0.9%, which is averaged out in the structure that is given."]}, "run_times": {"this_property": ["r²SCAN single point (12 atoms, 100 k-points, spin-polarised, light settings): 9 s on 4 vCPUs (AMD EPYC).", "r²SCAN single point with exchange couplings (12 atoms, 576 k-points, spin-polarised): 25 min on 16 vCPUs (Intel Xeon).", "UppASD, classical Heisenberg Monte Carlo temperature scan with the model's ground state (8 spins and 11,352 couplings per cell, supercells of some thousands of spins): 12 min on 4 vCPUs (AMD EPYC).", "Together these used 7.6 vCPU-hours."]}}